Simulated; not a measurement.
{"formula": "C12H22O4Pb", "space_group": "P-1", "property": "refractive index and optical absorption", "method": {"name": "r²SCAN+rVV10 by independent particles, moved to HSE06's gap, without excitons, local fields, phonons or spin–orbit coupling", "program": "dft", "known_error": "In our tests on 54 crystals with direct gaps over 1.2 eV, it missed the refractive index measured below the gap by 3% on average, while Abbe numbers were about a quarter too high, and absorption near the edge was often only half the measured."}, "notes": ["Local fields would lower the index and the absorption most for light polarised perpendicular to its layers. In our tests on four layered semiconductors, that index less the one within the layers was 0.2 to 0.6 too high, so a large birefringence may be half the real one, and a small one many times too small or of the wrong sign. If p, d or f levels of Pb form a band edge, spin–orbit coupling mixes them, which can brighten a weak or forbidden transition, though not one that parity forbids, and can shrink the spread between polarisations.", "The onsets share the error of HSE06's gap. In our tests on 56 compounds of Tl, Pb or Bi, HSE06 without spin–orbit coupling missed the measured gap by 0.5 eV on average, and was usually too wide.", "Coordinates of k are in the reciprocal axes of the conventional cell.", "The remaining notes are on the crystal's structure and ground state.", "The gap in r²SCAN+rVV10 is typically 20 to 30% too narrow, by our tests.", "With spin–orbit coupling a gap in r²SCAN+rVV10 is usually too narrow, so it needn't be nearer the real one than the gap without."], "caution": "Some of these results are doubtful; see the notes after them.", "values": {"refractive_index_at_long_wavelengths": 1.65, "electronic_permittivity": 2.73, "refractive_index_at_589_nm": 1.67, "refractive_index_at_589_nm_by_polarisation": {"at 43° from a": 1.66, "at 46° from c": 1.66, "at 44° from c": 1.69}, "birefringence_at_long_wavelengths": 0.032, "birefringence_at_589_nm": 0.034, "abbe_number": 48, "onset_of_direct_absorption_at_1_per_μm_eV": 5.79, "onset_above_band_gap_eV": 0.21, "onset_of_direct_absorption_at_10_per_μm_eV": 5.94, "direct_absorption_at_589_nm_per_μm": 0, "efficiency_of_an_ideal_solar_cell_0.5_μm_thick_by_direct_absorption_percent": 0.0}, "structure": {"cell": {"a": 4.591, "b": 7.131, "c": 20.38, "alpha": 93.45, "beta": 85.18, "gamma": 90.31}, "sites": [["Pb", "2i", 0.2206, 0.2479, 0.4647], ["H", "2i", 0.0497, 0.0633, 0.2256], ["H", "2i", 0.031, 0.1933, 0.9926], ["H", "2i", 0.1108, 0.0496, 0.099], ["H", "2i", 0.1269, 0.8091, 0.301], ["H", "2i", 0.1872, 0.2919, 0.2261], ["H", "2i", 0.1868, 0.6291, 0.9638], ["H", "2i", 0.1576, 0.7794, 0.1744], ["H", "2i", 0.2302, 0.6105, 0.8371], ["H", "2i", 0.2342, 0.2825, 0.0999], ["H", "2i", 0.2808, 0.5884, 0.7123], ["H", "2i", 0.2474, 0.5744, 0.2993], ["H", "2i", 0.2422, 0.3463, 0.8908], ["H", "2i", 0.2936, 0.5507, 0.1742], ["H", "2i", 0.3074, 0.8645, 0.9659], ["H", "2i", 0.3613, 0.8411, 0.8387], ["H", "2i", 0.2844, 0.3285, 0.7652], ["H", "2i", 0.423, 0.8132, 0.7127], ["H", "2i", 0.3376, 0.332, 0.637], ["H", "2i", 0.4436, 0.6842, 0.0666], ["H", "2i", 0.3947, 0.121, 0.8929], ["H", "2i", 0.4306, 0.0905, 0.6392], ["H", "2i", 0.4223, 0.1, 0.7645], ["C", "2i", 0.0365, 0.1957, 0.0994], ["C", "2i", 0.0156, 0.7893, 0.7749], ["C", "2i", 0.0866, 0.764, 0.6494], ["C", "2i", 0.1142, 0.7748, 0.9629], ["C", "2i", 0.1601, 0.7575, 0.8378], ["C", "2i", 0.2161, 0.7364, 0.7135], ["C", "2i", 0.2774, 0.7486, 0.4224], ["C", "2i", 0.3221, 0.7206, 0.2991], ["C", "2i", 0.3602, 0.6985, 0.1737], ["C", "2i", 0.4816, 0.7669, 0.3611], ["C", "2i", 0.4486, 0.2697, 0.8894], ["C", "2i", 0.5121, 0.752, 0.2358], ["O", "2i", 0.1721, 0.5902, 0.4348], ["O", "2i", 0.1703, 0.173, 0.3495], ["O", "2i", 0.2107, 0.8934, 0.4602], ["O", "2i", 0.2326, 0.7202, 0.5948]], "relaxed_in": "r²SCAN+rVV10", "starting_structure": "a measured one from the Crystallography Open Database"}, "ground_state": {"method": "r²SCAN+rVV10", "program": "dft", "energy_above_hull_meV_per_atom": 56, "magnetic_order": "none"}, "notes_on_the_results": {"notes": ["Every transition is moved up by 0.99 eV, which makes the least direct gap 5.75 eV, as in HSE06. The band gap in HSE06 is 5.58 eV, and without phonons nothing is absorbed between the two.", "The transition across r²SCAN+rVV10's least direct gap, at the zone-boundary point k = (0, 0.5, 0), is forbidden or nearly so: its Kane energy 2|p|²/m is under 0.01 eV. The first transition at that point whose mean Kane energy is 1 eV or more lies 0.49 eV higher.", "Some polarisation reaches 1 per μm at 5.76 eV, and at 5.97 eV all of them do, a spread of 0.20 eV. The first polarisation lies at 38° from c and the last nearly perpendicular to the bc plane, 77° apart.", "Up to 13 eV, the mean ε₂, smoothed by 0.1 eV, has a peak of 2.1 at 7.7 eV.", "Spin–orbit coupling, which is left out, narrows the least direct gap by 0.43 eV, and may move the onsets by as much.", "The remaining notes are on the crystal's structure and ground state.", "The crystal's relaxation moved far from the starting structure.", "Its volume ends 9% smaller than in the measured structure from which it began. The calculation leaves out thermal and zero-point expansion."]}, "run_times": {"this_property": ["HSE06 single point with band energies (78 atoms, 12 k-points, bands at 7 k-points): 37 s on 32 vCPUs (Intel Xeon).", "r²SCAN+rVV10 single point with independent-particle optics (78 atoms, 30 k-points, 280 bands, k·p interpolation between the k-points): 37 s on 16 vCPUs (AMD EPYC).", "r²SCAN+rVV10 single point with independent-particle optics (78 atoms, 30 k-points, 1 k-point for the optics, 120 empty bands): 53 s on 16 vCPUs (Intel Xeon).", "Together these used 44 vCPU-minutes."]}}